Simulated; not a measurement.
{"formula": "GaAl3O6", "space_group": "R-3", "property": "point defect", "of": {"defect": "Cl on O's site", "site": ["O", "18f", 0.0011, 0.3114, 0.1259]}, "method": {"name": "r²SCAN supercell at one k-point, searched from several starting structures in PBEsol, corrected for its size, and set against HSE06's band edges", "program": "VASP 6.6.1, with our DFT code for the band edges and the permittivity, and pydefect 0.10.1 for the correction", "known_error": "Twenty donors' levels were 0.15 eV from measured ones on average, but the seven deeper than 0.1 eV were 0.4 off and the worst 1.4; formation energies were 0.5 eV off for Schottky and Frenkel pairs, nearly all in halides, and a like calculation of neutral oxygen vacancies was 0.8 eV off."}, "notes": ["Charges from +1 to −1 were calculated, in a supercell of 80 atoms whose images lie 9.6 Å apart. There, at one mean-value k-point, away from Γ, VASP relaxed eleven defect structures with PBEsol, and then, with r²SCAN, the best at each charge that the defect held. A relaxation stops, often at its first step in the second functional, once it is predicted to gain under 4 meV more in the first or 8 meV in the second, and that gain is counted. One that runs out of steps may have up to 50 meV left. The size correction (after Kumagai and Oba) uses a static permittivity of 10.0 to 12.8 by axis. Of two sites it is on the one that is lowest at a charge of +1, by 0.35 eV in PBEsol. Its other charges were started only there, and on another site its levels may differ.", "Cl₂ and O₂ are taken as no richer than at 1000 K and 1 bar, and all else is at 0 K.", "The remaining notes are on the crystal's structure and ground state.", "The gap in r²SCAN is typically 20 to 30% too narrow, by our tests."], "caution": "Some of these results are doubtful; see the notes after them.", "values": {"host_band_gap_eV": 6.88, "stable_charges": [1, 0, -1], "transition_levels": [{"charges": "+1/0", "above_valence_band_eV": 5.84, "below_conduction_band_eV": 1.04, "kind": "electron localised at the defect"}, {"charges": "0/-1", "above_valence_band_eV": null, "below_conduction_band_eV": null}], "formation_energy_with_fermi_level_at_valence_band_top_eV": {"+1": 0.11, "0": 5.95, "-1": 12.47}, "formation_energy_with_fermi_level_in_mid_gap_eV": 3.55, "growth_for_these_energies": {"favours_the_defect": "most", "chemical_potentials_from_elements_at_0_K_eV": {"Cl": -1.74, "O": -3.36}, "in_equilibrium_with": ["the phases into which the crystal would decompose, in its place", "solid Al₂O₃ from the Materials Project", "solid GaO from our own calculations", "solid GaOCl from the Materials Project"]}, "unpaired_electrons": {"+1": 0, "0": 1, "-1": 0}, "capture_of_a_carrier": {"charge_before": 0, "captures": "hole", "zero_phonon_line_eV": 5.84, "relaxation_energy_eV": 1.8, "mean_phonon_energy_meV": 70, "huang_rhys_factor": 25.9, "classical_barrier_to_nonradiative_capture_eV": 2.26, "emission_peak_if_radiative_eV": 4.04, "emission_width_at_300_K_eV": 0.89}}, "structure": {"cell": {"a": 4.816, "c": 26.233}, "sites": [["Ga", "6c", 0, 0, 0.0722], ["Al", "6c", 0, 0, 0.1751], ["Al", "6c", 0, 0, 0.3246], ["Al", "6c", 0, 0, 0.4272], ["O", "18f", 0.0011, 0.3114, 0.1259], ["O", "18f", 0.0115, 0.7051, 0.3746]], "relaxed_in": "r²SCAN", "starting_structure": "an ordered model of a disordered alloy, made by putting other elements into a structure from the Materials Project or the Crystallography Open Database and relaxing it with the learned potential PET-OMat"}, "ground_state": {"method": "r²SCAN", "program": "our DFT code", "energy_above_hull_meV_per_atom": 13, "magnetic_order": "none"}, "notes_on_the_results": {"notes": ["Aligned by the mean electrostatic potential, HSE06's valence-band top lies 0.87 eV below r²SCAN's, and its conduction-band bottom 0.18 eV above r²SCAN's, whose gap is 5.83 eV with the supercell's settings. Unless it is said below, a deep level stays put while those edges move, so its depth changes by that edge's shift.", "At the level (+1/0) the electron is localised on a single Ga (one with 1 Cl and 5 O neighbours). Its energy is taken from the orbital that it fills, in the distorted cell with that orbital empty, since r²SCAN would spread it out, and moves with the conduction-band bottom from r²SCAN to HSE06. The level (0/−1) isn't settled, since if the localised electron comes out too deep, it comes out too near the conduction band. The crossing (+1/−1) doesn't depend on that, and lies 6.18 eV above the valence-band top.", "At a charge of +1, it has 3 Al at 2.14 to 2.27 Å and 1 Ga at 2.30 Å, where O had 3 Al at 1.86 to 1.98 Å and 1 Ga at 2.06 Å. At a charge of −1, it has 3 Al at 2.14 to 2.22 Å, where O had 3 Al at 1.86 to 1.98 Å and 1 Ga at 2.06 Å, and one Ga atom has moved 1.2 Å away from the defect's site. At a charge of 0 the defect has the localised electron. 49% of its orbital is on one Ga, with 34% in all on three O nearby. The Ga's 5 bonds to O, of 1.83 to 2.15 Å, lengthen by between 0.09 and 0.29 Å, and its bond to Cl, of 2.30 Å, lengthens by 0.12 Å. The Ga moves 0.28 Å relative to those neighbours.", "These energies put the crystal 13 meV per atom above its competing phases of other formulas, which is within the functional's error, so it is taken as level with them, which narrows the chemical potentials' range or fixes them.", "At a charge of 0 the defect can capture a hole from the valence-band top, which frees 5.84 eV. The atoms then move, by 2.8 amu^½ Å in mass-weighted distance, and give 1.80 eV to phonons, so the emission peaks at 4.04 eV. Of that relaxation, 0.44 eV is the correction for the cell's size, mostly for the ions' polarisation beyond it. The motion and its forces are only those within the cell. By the forces that set off that motion, the phonons' mean energy is 70 meV, and so the Huang–Rhys factor is 26. That makes the band 0.83 eV wide at half its height in the cold, and 0.89 eV at 300 K. The two states' parabolas cross 2.3 eV up, which is the classical barrier to capture without light. Any error in HSE06's gap passes into these energies. Stiff modes rule the phonons' mean energy, so the Huang–Rhys factor is a lower bound. The hole is taken from its band's edge, though by this method it first traps itself in this crystal, by 0.88 eV, which would lower the zero-phonon line by as much. In our tests in GaN, this method's emission peaks were 0.15 to 0.9 eV too low.", "By this method an electron also traps itself in the perfect crystal, by perhaps 0.16 eV, so no more than the rest of its depth binds it to the defect.", "These numbers aren't settled, and are only for information. Counted from the valence-band top, the runs put the level (0/−1) at 6.52 eV.", "The charge 0 may not be stable, since its electron moves with a band edge that may lie far beyond HSE06's. Only the nearest neighbours are listed, so longer bonds may be left out. HSE06 often makes so wide a gap too narrow, by a few tenths of an eV or, in the widest, by over 2 eV, so levels may lie further from one edge or both than is given, and one just inside the true gap may be missed. The edges' error also passes into the formation energies of charged states, and of those with a shallow or localised carrier."]}, "run_times": {"this_property": ["Our DFT code, r²SCAN single point (20 atoms, 50 k-points): 4 s on 4 vCPUs (AMD EPYC 9R45).", "Our DFT code, HSE06 single point with band energies (20 atoms, 32 k-points, bands at 1 k-point): 32 s on 16 vCPUs (AMD EPYC).", "Our DFT code, r²SCAN single point with band energies (20 atoms, 108 k-points, bands at 4 k-points): 10 s on 4 vCPUs (AMD EPYC).", "Our DFT code, r²SCAN DFPT Γ-point phonons, permittivity and Born charges with their ground state (20 atoms, 50 k-points, 50-point k-mesh for the density and further k-points of its own for the field's response): 23 s on 16 vCPUs (AMD EPYC).", "pydefect, finite-size charge corrections, 13 runs: 2 s each on 4 vCPUs, summing to 26 s.", "Its runs, timed or not, include those on the perfect crystal, and any on an element, but not those behind its hull of competing phases."]}}